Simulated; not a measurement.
{"material": "amorphous Si₁₉Ge₁₄S₃₆Se₃₁", "family": "infrared chalcogenide glasses", "design": {"base": "S", "second": "Se", "second_percent": 31, "third": "Ge", "third_percent": 14, "fourth": "Si", "fourth_percent": 19}, "nominal_atomic_percent": {"Ge": 14.0, "S": 36.0, "Se": 31.0, "Si": 19.0}, "method": "One cell of this glass, which learned potentials quenched from the melt and DFT then relaxed. One cell's values scatter about the glass's. The melts were cooled under a load, which was chosen to bring six trial glasses near their measured densities. So fast a quench leaves more disorder than a real glass has, and the composition may really crystallise or unmix. VASP then calculated the cells in r²SCAN+rVV10 at one k-point, without spin. A cell counts as relaxed if no force is over 0.15 eV/Å. A learned potential proposes how the ions follow a strain or a field, and directions in which it slides are pinned. That can leave one cell's modulus a fifth too high. The moduli are Voigt's averages, an upper bound. Neighbours are counted within 0.4 Å of the sum of their covalent radii but not across four-membered rings, and their means are over the atoms. The mean bond length averages each kind of bond's median. The formation energy is from the elements' crystals and molecules, whose runs had their own cutoff and k-meshes, with no correction. The electrons' responses are plain r²SCAN's. The spectrum is of independent electrons on a finer mesh, with the empty bands raised by HSE06's shift. Tauc's line is fitted where α is 100,000 to 400,000 per cm. The index is at 1550 nm, from that spectrum alone. The index leaves out the defects' absorption, below the Tauc gap or under 0.25 eV in r²SCAN. A nearly gapless cell's index can be a fifth from the others'.", "check_against_measurements": {"summary": "Against measurements on chalcogenide films and glasses, this method's mean error, and its root-mean-square error in a change, were: density 3% low and 4% (32 cases, and 1 with no value); Young's modulus 14% low and 20% (32 cases); index 7% high and 11% (18 cases); dielectric constant κ 4% high and 24% (8 cases, and 2 with no value); Tauc gap 22% low and 29% (27 cases). Over amorphous materials of all sorts, they were 1% high and 2% for 50 bond lengths, and 1% high and 13% for 53 coordination numbers. Between like materials the Tauc gap did no better than predicting no change. There were too few cases to judge dielectric constant κ. No formation energy or thermal conductivity was compared.", "properties": {"density": {"bar": "met", "least_change_taken_as_resolved": "10%"}, "Young's modulus": {"bar": "missed, with an error in a change of 20%, against a bar of 13% and 44% for predicting no change", "least_change_taken_as_resolved": "22%"}, "refractive index": {"bar": "missed, with an error in a change of 11%, against a bar of 3.5% and 22% for predicting no change", "least_change_taken_as_resolved": "13%"}, "mean bond length": {"bar": "missed, with an error in a change of 2.7% among films, against a bar of 2% and 22% for predicting no change", "least_change_taken_as_resolved": "4%"}, "mean coordination number": {"bar": "missed, with an error in a change of 13% (15% among films), against a bar of 10% and 69% for predicting no change", "least_change_taken_as_resolved": "17%"}}, "failed": {"Tauc gap, between like materials": "an error in a change of 29%, against a bar of 9% and 24% for predicting no change"}}, "atoms_in_the_cell": {"Ge": 14, "S": 36, "Se": 31, "Si": 19}, "density_g_per_cm3": 2.95, "youngs_modulus_gpa": 18.014, "mean_coordination": 2.64, "mean_bond_length_angstrom": 2.247, "formation_energy_ev_per_atom": -0.4, "static_dielectric_constant": 5.982, "refractive_index": 2.103, "tauc_gap_ev": 2.296, "bulk_modulus_gpa": 12.948, "shear_modulus_gpa": 7.102, "electronic_dielectric_constant": 4.639, "hse06_gap_between_levels_at_gamma_ev": 1.538, "failures": [], "structure_from_the_learned_potential": {"cubic_cell_side_angstrom": 14.18, "positions_angstrom": {"Ge": [[13.363, 3.937, 12.6], [13.755, 6.629, 7.202], [3.286, 6.436, 11.885], [8.55, 2.537, 8.351], [6.518, 10.454, 8.48], [10.413, 2.516, 5.369], [13.885, 11.667, 3.788], [10.803, 13.67, 3.647], [12.086, 3.658, 8.263], [10.347, 8.151, 2.919], [11.022, 0.539, 10.284], [12.774, 9.302, 9.035], [9.31, 9.053, 10.083], [5.801, 8.644, 10.604]], "S": [[12.768, 8.094, 13.313], [7.344, 11.002, 1.97], [5.608, 0.036, 10.01], [8.65, 9.9, 8.109], [4.397, 8.317, 12.29], [11.84, 7.182, 6.135], [5.39, 4.868, 5.341], [1.789, 10.519, 13.266], [9.821, 1.105, 6.953], [1.126, 6.939, 11.935], [6.17, 10.857, 10.633], [8.509, 7.623, 4.016], [7.559, 14.09, 0.992], [13.614, 5.183, 8.88], [14.085, 4.993, 0.442], [13.303, 1.274, 0.374], [10.875, 9.905, 4.172], [5.823, 1.404, 6.776], [2.169, 13.627, 0.805], [6.14, 2.759, 2.753], [7.525, 3.497, 13.119], [12.356, 12.841, 4.983], [10.658, 12.733, 1.62], [3.277, 5.963, 9.71], [0.486, 8.33, 8.319], [11.716, 13.577, 12.118], [2.982, 0.009, 7.578], [5.793, 3.697, 10.249], [9.918, 8.833, 0.841], [5.031, 1.407, 12.942], [10.918, 1.685, 3.346], [8.743, 13.144, 4.301], [7.047, 6.674, 0.648], [10.853, 12.881, 9.018], [3.308, 4.996, 2.816], [9.18, 4.073, 1.834]], "Se": [[0.724, 1.996, 13.284], [5.134, 11.849, 13.613], [7.808, 7.466, 11.029], [9.982, 4.551, 8.612], [3.023, 3.762, 7.46], [13.426, 10.798, 10.731], [12.874, 1.891, 9.665], [2.425, 2.318, 10.59], [2.992, 2.013, 4.496], [11.933, 6.498, 2.393], [2.722, 7.396, 5.65], [6.112, 12.197, 6.927], [8.948, 1.489, 10.564], [5.122, 8.517, 8.329], [5.37, 7.929, 3.431], [11.208, 7.666, 9.767], [1.478, 7.78, 1.427], [3.069, 10.47, 2.54], [13.543, 11.128, 1.497], [11.941, 10.65, 7.295], [0.234, 9.594, 4.819], [10.222, 5.692, 13.114], [9.725, 10.688, 11.764], [12.564, 3.336, 5.955], [2.43, 13.215, 11.45], [4.904, 13.51, 3.13], [1.371, 13.332, 4.201], [3.893, 4.698, 13.382], [11.688, 2.596, 13.984], [0.875, 5.935, 5.336], [8.66, 4.17, 5.307]], "Si": [[8.359, 5.074, 0.148], [7.12, 6.566, 2.796], [4.53, 3.577, 3.861], [12.293, 9.197, 5.593], [3.952, 0.731, 11.219], [3.734, 1.777, 6.634], [2.851, 12.717, 2.621], [5.081, 13.946, 7.967], [8.614, 12.696, 2.22], [0.274, 6.906, 13.89], [11.239, 7.236, 0.341], [1.349, 10.026, 1.121], [5.518, 3.446, 12.371], [2.909, 12.331, 13.484], [3.753, 3.893, 9.601], [4.142, 6.277, 4.3], [6.054, 12.621, 1.358], [7.603, 4.278, 3.266], [11.419, 11.91, 10.829]]}}, "structure_relaxed_by_dft": {"cubic_cell_side_angstrom": 14.261, "positions_angstrom": {"Ge": [[13.762, 4.004, 12.343], [13.776, 6.571, 7.122], [3.274, 6.583, 11.891], [8.838, 2.195, 8.692], [6.665, 10.703, 8.655], [10.458, 2.449, 5.399], [13.986, 11.653, 3.84], [10.868, 13.669, 3.653], [12.207, 3.55, 8.241], [10.365, 8.212, 2.939], [11.549, 0.395, 10.459], [12.813, 9.199, 8.986], [9.399, 9.09, 10.164], [5.844, 8.821, 10.674]], "S": [[12.782, 8.245, 13.356], [7.375, 11.044, 1.922], [5.657, 0.145, 10.286], [8.767, 10.037, 8.229], [4.379, 8.472, 12.311], [11.854, 7.174, 6.085], [5.388, 4.799, 5.436], [1.757, 10.657, 13.34], [9.927, 0.972, 6.976], [1.088, 7.078, 11.918], [6.331, 11.011, 10.83], [8.543, 7.668, 4.068], [7.585, 14.158, 1.053], [13.608, 5.179, 8.863], [14.021, 5.023, 0.204], [12.486, 1.717, 0.045], [10.889, 9.959, 4.205], [5.886, 1.636, 7.079], [2.116, 13.691, 0.939], [6.201, 2.727, 2.801], [7.589, 3.892, 12.855], [12.454, 12.891, 4.986], [10.697, 12.767, 1.61], [3.269, 6.06, 9.726], [0.45, 8.238, 8.27], [12.323, 13.404, 12.165], [3.127, 0.023, 7.762], [5.716, 3.757, 10.279], [9.933, 8.968, 0.884], [5.059, 1.618, 13.146], [10.921, 1.618, 3.362], [8.816, 13.115, 4.315], [7.044, 6.717, 0.752], [10.876, 12.935, 9.219], [3.337, 4.889, 2.876], [9.183, 4.039, 1.723]], "Se": [[0.196, 1.779, 13.344], [5.108, 12.064, 13.682], [7.814, 7.569, 11.102], [10.041, 4.327, 8.664], [2.907, 3.757, 7.55], [13.583, 10.686, 10.626], [13.225, 1.788, 9.54], [2.407, 2.415, 10.779], [3.116, 1.891, 4.623], [11.958, 6.583, 2.346], [2.66, 7.325, 5.642], [6.491, 12.59, 7.238], [9.683, 1.586, 11.233], [5.161, 8.851, 8.391], [5.374, 7.841, 3.535], [11.206, 7.61, 9.74], [1.422, 7.79, 1.319], [3.106, 10.437, 2.477], [13.638, 11.194, 1.536], [12.028, 10.643, 7.311], [0.181, 9.522, 4.796], [10.179, 5.96, 13.161], [9.954, 10.641, 11.902], [12.621, 3.298, 5.927], [2.415, 13.468, 11.655], [4.927, 13.499, 3.16], [1.477, 13.193, 4.366], [3.882, 4.872, 13.424], [11.177, 2.884, 13.039], [0.831, 5.848, 5.283], [8.732, 4.121, 5.3]], "Si": [[8.374, 5.192, 0.128], [7.168, 6.534, 2.894], [4.586, 3.511, 3.939], [12.319, 9.202, 5.582], [3.981, 0.873, 11.448], [3.782, 1.814, 6.794], [2.878, 12.684, 2.674], [5.214, 14.197, 8.219], [8.653, 12.727, 2.221], [0.182, 6.987, 13.847], [11.265, 7.409, 0.329], [1.338, 10.065, 1.093], [5.505, 3.615, 12.416], [2.865, 12.47, 13.647], [3.67, 3.971, 9.679], [4.133, 6.179, 4.37], [6.084, 12.677, 1.373], [7.685, 4.24, 3.252], [11.631, 11.829, 10.907]]}}, "run_times": ["melt and quench on a learned NEP in LAMMPS, and an anneal on PET-MAD-S 1.6, 6 runs (100 atoms): 1,028 to 1,270 s each on 4 vCPUs (AMD EPYC).", "r²SCAN+rVV10 relaxation in VASP, 6 runs (100 atoms): 524 to 1,717 s each on 16 vCPUs (AMD EPYC, Intel Xeon).", "r²SCAN response to a field in VASP, 4 runs (100 atoms): 1,955 to 2,726 s each on 16 vCPUs (AMD EPYC).", "r²SCAN+rVV10 force constants in VASP, 4 runs (100 atoms): 564 to 1,405 s each on 16 vCPUs (AMD EPYC, Intel Xeon).", "r²SCAN+rVV10 elastic constants in VASP, 6 runs (100 atoms): 1,078 to 1,606 s each on 16 vCPUs (AMD EPYC, Intel Xeon).", "HSE06 levels in VASP, 4 runs (100 atoms): 133 to 197 s each on 16 vCPUs (AMD EPYC).", "r²SCAN optical spectrum in VASP, 4 runs (100 atoms): 634 to 961 s each on 16 vCPUs (AMD EPYC)."]}